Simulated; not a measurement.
{"formula": "Ti6Sn2N", "space_group": "P-3m1", "property": "surface energy and work function", "of": {"face": "(0 0 0 1)", "termination": "Ti3Sn, with N at 1.22 Å beneath it as cut"}, "method": {"name": "r²SCAN on a slab", "program": "dft", "known_error": "In our r²SCAN tests on four faces of Fe and Ni, work functions were 0.25 to 1.0 eV too low, and Fe's mean surface energy matched measurement; other magnets' are untested."}, "notes": ["The slab was started in the crystal's magnetic order, and no other was tried at the face.", "The surface stress is rough: in our test on one face of a metal, it went from 0.8 to 1.9 N/m with the mesh and the thickness.", "The cut breaks 19.8 Ti–Sn (2.97 Å) and 19.8 Ti–Ti (2.86 Å) bonds per nm², for the two new faces together.", "The slab is bare and stoichiometric. A learned potential (PET-OMat) chose its cut and starting positions, from which r²SCAN relaxed it. A reconstruction may have been missed, and no other thickness was tried.", "The values leave out spin–orbit coupling."], "caution": "The crystal's structure or ground state is in some doubt; see the notes after the results.", "structure": {"cell": {"a": 5.913, "c": 4.803}, "sites": [["Ti", "6i", 0.1627, 0.8373, 0.2574], ["Sn", "2d", "1/3", "2/3", 0.7564], ["N", "1a", 0, 0, 0]], "relaxed_in": "r²SCAN", "starting_structure": "a calculated one from the Open Quantum Materials Database", "slab": {"atoms": 36, "thickness_A": 19.2, "surface_cell": {"a": 5.91, "b": 5.91, "gamma": 120.0}}}, "values": {"surface_energy_J_per_m2": 1.66, "work_function_eV": 4.0, "tensile_surface_stress_averaged_over_directions_N_per_m": 2.2, "outer_atoms_move_out_from_slab_middle_A": {"Sn": 0.29, "Ti": -0.06}}, "ground_state": {"method": "r²SCAN", "program": "dft", "energy_above_hull_meV_per_atom": 0, "magnetic_order": "antiferromagnetic", "kind_of_order_is_decided_in_this_method": false}, "notes_on_the_results": {"notes": ["The remaining notes are on the crystal's structure and ground state.", "The magnetic order is undecided, since the lowest states are too close to rank with confidence. Only some starts reach its moments, and DFT often gives such a metal moments that the real one lacks, so this one's may not be real."]}, "run_times": {"this_property": ["The learned potential PET-OMat, first guess at the structure, which DFT may not use (18 atoms): 6 s on 4 vCPUs (AMD EPYC).", "The learned potential PET-OMat, screening and relaxations of candidate slabs, 4 runs: from 24 s (at most 96 atoms, 1 face) to 84 s (at most 96 atoms, 10 faces) on 16 vCPUs (AMD EPYC), summing to 3.2 min.", "r²SCAN relaxation in a fixed cell, 3 runs (spin-polarised, cell with vacuum): from 1.9 min (54 atoms, 28 k-points, 5 steps) to 3.2 min (54 atoms, 21 k-points, 7 steps) on 16 vCPUs (Intel Xeon), summing to 8.2 min.", "r²SCAN single point, 3 runs (spin-polarised, cell with vacuum): from 97 s (36 atoms, 100 k-points) to 5.2 min (54 atoms, 60 k-points) on 16 vCPUs (Intel Xeon), summing to 9.5 min.", "r²SCAN single point (18 atoms, 780 k-points, spin-polarised): 1.7 min on 16 vCPUs (AMD EPYC).", "r²SCAN single point, 2 runs (18 atoms, spin-polarised): 3 s (700 k-points) and 6 s (760 k-points) on one H100 GPU.", "Together these used 6.0 vCPU-hours and 9 s of an H100.", "These runs were for 3 cuts of its faces together."]}}